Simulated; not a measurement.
{"formula": "Ti4FeRu3", "space_group": "Pmmm", "property": "magnetic ground state among collinear orders", "method": {"name": "r²SCAN", "program": "dft", "known_error": "On metals of V to Ni other than oxides and halides in our tests, it told rightly whether a magnet has a net moment or is an antiferromagnet in 82 of 96, made strong magnets' net moments 14% too large on average, and gave moments to 13 of 22 that have no magnetic order. Its competing phases and elements may have used any of our builds. Put on one zero, their energies agreed within 0.13 meV per atom in nine of ten, but about one magnetic run in fifty ended in another state."}, "notes": ["The moments are spins alone, and a site's is that within a sphere whose radius is about 0.4 of its atom's shortest bond.", "A label such as Ti1 counts that element's sites, in the structure's order.", "r²SCAN puts the magnetic metals Cr, Fe and Co too low in energy beside many of their compounds, so one that has been made can seem unstable, most of all where that element is among its competing phases.", "Plain r²SCAN's moments in the antiferromagnetic metals that we tested were about right where the measured ones are large, but 1 to 2 μB too high where those are about 2 μB or less. Plain r²SCAN also gives moments, small or large, to many metals that have no magnetic order."], "caution": "Some of these results are doubtful; see the notes after them.", "structure": {"cell": {"a": 3.054, "b": 4.299, "c": 8.582}, "sites": [["Ti", "1a", 0, 0, 0], ["Ti", "1c", 0, 0, 0.5], ["Ti", "2r", 0, 0.5, 0.2433], ["Fe", "1f", 0.5, 0.5, 0], ["Ru", "1h", 0.5, 0.5, 0.5], ["Ru", "2s", 0.5, 0, 0.2475]], "relaxed_in": "r²SCAN", "starting_structure": "a calculated one from the Alexandria database"}, "values": {"magnetic_order": "antiferromagnetic", "kind_of_order_is_decided_in_this_method": true, "net_moment_μB_per_formula_unit": 0.0, "site_moments_μB": {"Ti1": [0.27, -0.27], "Ti3": [0.16, -0.16], "Fe": [1.07, -1.07], "Ru2": [0.04, -0.04]}, "list_of_orders": [{"order": "the ground state's order (spins opposed in none of the Fe–Fe pairs at 4.30 Å and all at 8.58 Å)", "energy_meV_per_magnetic_atom": -4.2}, {"order": "parallel spins on Fe", "energy_meV_per_magnetic_atom": 0}, {"order": "spins opposed in all of the Fe–Fe pairs at 4.30 Å and all at 8.58 Å", "energy_meV_per_magnetic_atom": 1.8}, {"order": "spins opposed in all of the Fe–Fe pairs at 4.30 Å and none at 8.58 Å", "energy_meV_per_magnetic_atom": 4.2}]}, "ground_state": {"method": "r²SCAN", "program": "dft", "energy_above_hull_meV_per_atom": 11}, "notes_on_the_results": {"notes": ["By their coarse meshes of k-points, the list's energies can be several meV off.", "Spins are parallel out to 7.47 Å, and opposed in all of the Fe–Fe pairs at 8.58 Å and in none at 8.60 Å. The spins form alternating (001) layers, 8.6 Å apart.", "This is the lowest state found from 16 collinear starts. The list's distances and energies, per Fe, are from rougher runs with fewer k-points, on the structure relaxed from parallel spins. With the two compared states relaxed and with the full k-points, this state lies 4.5 meV per Fe below the state whose large Fe spins are parallel. The list leaves out the state without moments, which lies at +16.2.", "By our own fit to the orders' energies, the couplings compete. So a non-collinear order, which this search leaves out, may be lower."]}}